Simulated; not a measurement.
{"formula": "Gd3Mg3HgGa2", "space_group": "P-62m", "property": "orbital make-up of the electronic states", "method": {"name": "r²SCAN, with Löwdin's projections of the states", "program": "our DFT code", "known_error": "In our tests on 61 crystals, our DFT code and VASP agreed within 0.05 eV on a centre and 1 point on a share nine times in ten, but another choice of orbitals often changes a share by 10 to 60% of itself, and typically moves a centre by 0.1 eV, or by 0.3 for an early metal's d and 0.7 for a metal's p."}, "notes": ["Our DFT code projects the states on free atoms' orbitals, made orthogonal by Löwdin's method, and our own script averages over energy, so counts and shares are approximate.", "A shell's centre is the mean energy of the middle 80% of its filled states, over all its element's atoms, and its marks are the means around their 10% and 90% points. Its count includes its share of the bonds, so a formally empty shell has one too.", "r²SCAN puts Gd's filled 4f states about 3 eV too high, and its empty ones too low.", "Energies are from the Fermi level, and states are counted down to −12 eV, or −17 for Gd 5d, Hg 5d, Ga 4s and Ga 4p. A shell may have gaps between its marks, so its centre is a mean and needn't be a level. Weight in a distant band can pull a mark far out, and the centre too.", "Densities of states are of both spins, and are converged to about 5%, except beside narrow peaks and in dips. Those at the Fermi level are averaged over about 0.1 eV, so beside a steep edge they take in its tail.", "The rest of the states lies in shells that aren't named, such as most elements' outer s, or in no orbital, as between the atoms. Most metals' empty p shells aren't projected on, so their neighbours' counts and shares take in part of that weight.", "The d shell of Gd is wide enough to take in part of the neighbours' states, so its weight in the filled states and at the Fermi level can be too high.", "These states are calculated without spin–orbit coupling, which would split Gd 4f and Hg 5d.", "The remaining notes are on the crystal's structure and ground state.", "r²SCAN can choose the wrong magnetic order in a metal."], "caution": "The crystal's structure or ground state is in some doubt; see the notes after the results.", "structure": {"cell": {"a": 7.384, "c": 4.474}, "sites": [["Gd", "3f", 0.4256, 0, 0], ["Mg", "3g", 0.7531, 0, 0.5], ["Hg", "1a", 0, 0, 0], ["Ga", "2d", "1/3", "2/3", 0.5]], "relaxed_in": "r²SCAN", "starting_structure": "a calculated one from the Open Quantum Materials Database"}, "values": {"filled_shells": {"Gd 5d": {"electrons_per_atom": 2.3, "centre_eV": -1.57, "lower_mark_eV": -5.4, "upper_mark_eV": -0.3}, "Gd 4f": {"electrons_per_atom": 7.0, "centre_eV": -5.41, "lower_mark_eV": -5.5, "upper_mark_eV": -5.4}, "Hg 5d": {"electrons_per_atom": 9.9, "centre_eV": -7.83, "lower_mark_eV": -8.0, "upper_mark_eV": -7.7}, "Ga 4s": {"electrons_per_atom": 1.3, "centre_eV": -6.0, "lower_mark_eV": -7.0, "upper_mark_eV": -3.4}, "Ga 4p": {"electrons_per_atom": 2.9, "centre_eV": -1.43, "lower_mark_eV": -3.3, "upper_mark_eV": -0.4}}, "states_at_the_fermi_level_per_eV_per_atom": 0.37, "mean_states_per_eV_per_atom_in_ranges_from_the_fermi_level": {"−1.5 to 0 eV": 0.73, "−0.3 to 0 eV": 0.53, "0 to 0.3 eV": 0.27, "0 to 1.5 eV": 0.51}, "shares_at_the_fermi_level_percent": {"Gd 5d": 51, "Ga 4p": 23, "Gd 4f": 2, "the rest": 23}, "states_at_the_fermi_level_per_eV_per_atom_of_its_element": {"Gd 5d": 0.57, "Gd 4f": 0.027, "Hg 5d": 0.008, "Ga 4s": 0.007, "Ga 4p": 0.38}}, "ground_state": {"method": "r²SCAN", "program": "our DFT code", "energy_above_hull_meV_per_atom": 0, "magnetic_order": "antiferromagnetic"}, "notes_on_the_results": {"notes": ["Within 1.5 eV of the Fermi level the density of states, per eV and atom and averaged over about 0.1 eV, is highest (1.83) at the upper end of that range. Within 1.5 eV of the Fermi level it is lowest (0.18) at +0.45 eV.", "The remaining notes are on the crystal's structure and ground state.", "In its magnetic order, a distortion shifts atoms by up to 0.01 Å, which is averaged out in the structure that is given."]}, "run_times": {"this_property": ["Our DFT code, r²SCAN single point with density of states (18 atoms, 120 k-points, 810-point k-mesh for the density of states, spin-polarised): 6.2 min on 16 vCPUs (Intel Xeon)."]}}